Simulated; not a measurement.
{"material": "amorphous SiO₂/largely crystalline HfO₂ with an oxide layer of 50% La and 50% U", "family": "dipole layers between amorphous silica and largely crystalline hafnia", "design": {"dopant": "U", "codopant": "La", "share": 50}, "added_cations_1e14_per_cm2": {"La": 3.63, "U": 3.63}, "method": "Learned potentials made this structure. NEP89 quenched the two films, and PET-MAD relaxed them, and then, with every mass set to 25 u, melted the middle of the stack at 5000 K, held it at 3200 K for 4.5 ps, cooled it to 1400 K in 9 ps and then to 100 K, and relaxed it. r²SCAN at 500 eV (PAW, Γ point, dipole correction) then relaxed it for up to 12 steps, towards 0.12 eV/Å. Atoms tagged 0 stayed where the potentials put them, and those tagged 2 moved as one body. The undoped stacks' and crystalline oxides' values were calculated beforehand in the DFT code, with the same PAW files. A threshold shift is the vacuum step of a blank, which is the same stack with a layer of HfO₂, less this stack's.", "check_against_measurements": "This method missed its check: for six elements, differences between mean shifts were 0.32 V off, where 0.25 was allowed and predicting no change gives 0.44. That supports a large change's direction, and not its size. The other quantities are unchecked. No measured shift was compared for U.", "limits": "There is no silicon channel, gate metal or fixed charge, and the layer was put at the interface by hand. The potentials have no explicit long-range electrostatics. PET-MAD's energies favour large dipoles more than r²SCAN's do, so it probably exaggerates differences between layers. The slab's free faces can set its gap. The melt's height is fixed by an assumed volume for each oxide, which the added thickness mostly repeats.", "note": "This is one small glass. Its step scatters from glass to glass by 0.6 to 1.2 V, depending on the layer, so only the mean of many is a prediction. A state's shares are as the DFT code divides it among the atoms, and another division would give other shares.", "zero_of_the_shifts": "The blank only adds HfO₂ to HfO₂, which should shift nothing, yet its vacuum step lies 0.26 ± 0.05 V from that of the stack with no layer, for an unknown cause. So the zero of these shifts is unsure by about that much, and those from the blank were mostly more negative than the measured ones.", "threshold_shift_of_all_cells_V": {"mean": -0.339, "standard_error": 0.064, "cells": 125, "mean_from_the_stack_with_no_layer": -0.081}, "left_out_of_the_mean_because": "the gap was under 0.2 eV", "r2SCAN": {"vacuum_step_hafnia_less_silica_eV": -1.916, "slab_gap_eV": 0.04, "highest_filled_state_shares": {"O": 0.95, "Si": 0.05, "Hf": 0.0, "La": 0.0, "U": 0.0}, "lowest_empty_state_shares": {"O": 0.12, "Si": 0.0, "Hf": 0.0, "La": 0.0, "U": 0.88}, "threshold_shift_V": 0.214, "largest_force_left_eV_per_angstrom": 0.158, "dopants": {"La": {"effective_coordination_number": 5.94, "oxygen_bond_angstrom": 2.449, "share_of_its_oxygens_on_Si": 0.24, "share_of_its_oxygens_on_Hf": 0.4}, "U": {"effective_coordination_number": 5.11, "oxygen_bond_angstrom": 2.065, "share_of_its_oxygens_on_Si": 0.25, "share_of_its_oxygens_on_Hf": 0.25}}, "Si_O_Si_bridges": 44, "oxygens_on_one_Si": 8, "O_O_bonds": 0}, "structure_from_the_learned_potentials": {"cell_angstrom": [10.5, 10.5, 30.0], "elements": "O O O O O Si Si Si Si O Si Si O O O O O O O O Si Si O O Si Si O O O O Si O O Si Si O O Si O O Si Si Si Si O Si O O O O O O Si Si O O O Si O O O O O Si O O O O O Si O O Hf O Hf Hf Hf Hf O O O O O O O O O O O Hf O O O O O O O O O O O O O O Hf Hf Hf O O O O O Hf Hf Hf O O O O O Hf Hf Hf Hf Hf Hf O Hf O Hf Hf O O O O O Hf Hf O O Hf O O O O La O O O O U O O O O U U U O O O O La O La O O O La O", "tags": "01101001111001001110010101100011110000111111101110000111000000000011100122111121112121122122212112121221121221212121121212212222112211112122211211111111111111111111111111", "positions_angstrom": [[1.5, 6.109, 8.607], [10.254, 1.587, 11.674], [0.859, 7.288, 14.637], [9.453, 1.032, 5.28], [8.187, 4.884, 14.952], [4.208, 8.184, 6.285], [9.647, 2.476, 6.075], [9.053, 7.668, 11.444], [2.257, 6.893, 13.883], [3.586, 9.392, 10.554], [7.616, 3.841, 9.501], [3.072, 6.487, 8.474], [7.533, 4.379, 7.976], [9.681, 7.051, 10.083], [8.498, 3.562, 5.662], [2.8, 2.696, 7.599], [2.447, 1.715, 9.946], [1.069, 3.741, 10.748], [5.033, 7.961, 12.02], [9.347, 2.106, 7.638], [7.524, 4.675, 6.39], [10.182, 3.244, 11.472], [7.769, 8.031, 7.719], [3.847, 3.968, 10.653], [6.704, 9.218, 7.749], [0.386, 7.341, 8.936], [7.448, 7.335, 11.499], [3.265, 4.152, 5.515], [8.193, 6.123, 6.006], [9.105, 8.671, 5.479], [2.514, 3.028, 10.894], [6.441, 4.75, 10.168], [9.181, 0.406, 9.735], [6.619, 1.674, 11.066], [9.963, 10.041, 5.792], [0.976, 9.902, 5.272], [5.645, 8.907, 6.564], [2.952, 1.328, 8.464], [5.453, 0.549, 11.079], [2.664, 2.534, 12.436], [6.218, 6.983, 12.515], [3.608, 7.897, 11.223], [9.218, 0.368, 11.324], [5.326, 4.326, 11.243], [9.335, 9.298, 11.73], [2.338, 2.895, 6.043], [7.808, 0.99, 11.898], [3.616, 6.781, 10.034], [5.441, 5.454, 12.399], [3.351, 7.867, 7.638], [0.69, 3.065, 5.91], [9.98, 10.101, 7.414], [4.397, 5.188, 6.153], [4.821, 10.152, 9.854], [5.904, 9.166, 9.182], [6.541, 10.336, 17.466], [5.934, 4.643, 5.95], [2.359, 10.478, 5.887], [3.961, 5.355, 7.722], [3.424, 9.337, 5.465], [2.252, 0.192, 7.519], [2.692, 1.472, 5.293], [4.458, 0.77, 8.728], [8.807, 7.499, 6.612], [10.143, 7.243, 7.475], [4.354, 6.725, 5.538], [1.15, 8.604, 9.462], [8.955, 3.775, 10.475], [7.042, 2.295, 9.635], [9.003, 0.622, 8.195], [7.481, 0.161, 7.766], [2.548, 7.66, 12.465], [4.037, 4.991, 24.299], [5.187, 3.24, 24.724], [8.227, 8.429, 20.572], [5.691, 3.466, 19.315], [0.414, 6.838, 19.249], [3.282, 7.479, 17.095], [10.437, 3.25, 24.728], [1.597, 10.23, 21.096], [6.91, 3.378, 21.097], [1.732, 3.352, 21.036], [2.745, 3.247, 24.675], [0.154, 0.118, 17.35], [5.507, 4.991, 22.91], [9.629, 8.42, 18.89], [9.435, 6.769, 20.828], [5.506, 8.493, 22.907], [10.433, 10.248, 24.723], [5.607, 10.154, 19.275], [7.992, 10.247, 24.673], [8.034, 8.497, 22.716], [5.508, 1.494, 22.905], [3.948, 0.937, 18.641], [2.742, 10.244, 24.67], [6.882, 8.381, 19.078], [9.85, 5.188, 18.886], [2.786, 1.499, 22.715], [5.711, 3.293, 17.283], [2.784, 8.498, 22.711], [1.902, 6.324, 17.897], [5.184, 10.243, 24.72], [5.182, 6.741, 24.722], [6.966, 5.09, 19.113], [5.576, 6.717, 19.332], [1.372, 10.249, 23.197], [2.884, 1.467, 20.537], [8.035, 4.995, 22.718], [10.433, 6.746, 24.724], [4.299, 8.426, 18.859], [7.99, 6.75, 24.673], [9.079, 7.269, 16.032], [6.626, 3.243, 23.198], [8.031, 1.555, 20.657], [1.376, 3.25, 23.199], [6.528, 1.565, 19.32], [6.902, 6.762, 21.056], [8.037, 1.499, 22.717], [4.197, 3.035, 20.642], [7.994, 3.247, 24.675], [3.041, 4.898, 20.693], [4.035, 8.492, 24.296], [9.285, 8.496, 24.301], [8.426, 4.979, 20.509], [6.622, 6.743, 23.199], [9.288, 4.996, 24.302], [2.741, 6.748, 24.666], [4.04, 1.493, 24.299], [1.634, 6.541, 20.894], [0.42, 10.153, 19.281], [6.623, 10.244, 23.198], [0.256, 8.498, 22.911], [10.253, 3.786, 13.013], [9.244, 3.032, 20.136], [9.257, 10.445, 20.376], [4.142, 10.229, 20.813], [9.289, 1.498, 24.302], [3.075, 8.527, 20.626], [0.258, 1.502, 22.912], [2.786, 4.993, 22.713], [1.37, 6.747, 23.195], [6.837, 10.146, 21.035], [1.939, 1.451, 14.794], [0.256, 4.997, 22.909], [4.329, 5.002, 19.149], [5.614, 5.199, 15.268], [3.392, 6.952, 15.067], [1.414, 1.436, 19.135], [0.448, 4.291, 15.646], [7.604, 0.44, 15.221], [6.657, 1.715, 16.345], [5.068, 6.595, 17.215], [9.603, 6.84, 12.728], [1.704, 8.598, 19.128], [3.614, 3.645, 14.69], [2.636, 0.887, 16.869], [9.661, 6.005, 14.63], [1.68, 3.446, 14.25], [6.192, 2.842, 14.674], [8.437, 2.238, 17.197], [6.59, 6.975, 14.062], [2.28, 2.706, 17.035], [4.505, 1.574, 13.646], [4.553, 0.998, 15.816], [10.408, 3.144, 17.948], [1.97, 5.33, 13.474], [2.836, 9.479, 16.624], [5.877, 2.892, 11.899], [8.598, 9.371, 16.765], [4.182, 6.801, 20.863]]}, "structure_after_r2SCAN": {"cell_angstrom": [10.5, 10.5, 30.0], "elements": "O O O O O Si Si Si Si O Si Si O O O O O O O O Si Si O O Si Si O O O O Si O O Si Si O O Si O O Si Si Si Si O Si O O O O O O Si Si O O O Si O O O O O Si O O O O O Si O O Hf O Hf Hf Hf Hf O O O O O O O O O O O Hf O O O O O O O O O O O O O O Hf Hf Hf O O O O O Hf Hf Hf O O O O O Hf Hf Hf Hf Hf Hf O Hf O Hf Hf O O O O O Hf Hf O O Hf O O O O La O O O O U O O O O U U U O O O O La O La O O O La O", "tags": "01101001111001001110010101100011110000111111101110000111000000000011100122111121112121122122212112121221121221212121121212212222112211112122211211111111111111111111111111", "positions_angstrom": [[1.5, 6.109, 8.607], [10.156, 1.65, 11.77], [0.842, 6.955, 14.54], [9.453, 1.032, 5.28], [8.154, 4.543, 14.944], [4.208, 8.184, 6.285], [9.647, 2.476, 6.075], [9.0, 7.711, 11.36], [2.25, 6.623, 13.802], [3.581, 9.351, 10.588], [7.524, 3.826, 9.467], [3.072, 6.487, 8.474], [7.533, 4.379, 7.976], [9.67, 7.082, 10.04], [8.498, 3.562, 5.662], [2.8, 2.696, 7.599], [2.38, 1.684, 9.924], [0.964, 3.714, 10.736], [5.009, 7.925, 12.071], [9.347, 2.106, 7.638], [7.524, 4.675, 6.39], [10.06, 3.292, 11.454], [7.769, 8.031, 7.719], [3.689, 3.979, 10.618], [6.704, 9.218, 7.749], [0.403, 7.354, 8.927], [7.395, 7.341, 11.337], [3.265, 4.152, 5.515], [8.193, 6.123, 6.006], [9.105, 8.671, 5.479], [2.399, 2.994, 10.873], [6.301, 4.709, 10.071], [9.211, 0.483, 9.742], [6.556, 1.67, 10.977], [9.963, 10.041, 5.792], [0.976, 9.902, 5.272], [5.645, 8.907, 6.564], [2.952, 1.328, 8.464], [5.451, 0.48, 11.033], [2.593, 2.402, 12.375], [6.232, 6.913, 12.395], [3.592, 7.837, 11.227], [9.168, 0.415, 11.33], [5.188, 4.298, 11.147], [9.253, 9.334, 11.703], [2.338, 2.895, 6.043], [7.735, 1.028, 11.841], [3.662, 6.749, 10.022], [5.39, 5.417, 12.302], [3.351, 7.867, 7.638], [0.69, 3.065, 5.91], [9.98, 10.101, 7.414], [4.397, 5.188, 6.153], [4.784, 10.099, 9.816], [5.881, 9.129, 9.165], [6.794, 10.165, 17.028], [5.934, 4.643, 5.95], [2.359, 10.478, 5.887], [3.961, 5.355, 7.722], [3.424, 9.337, 5.465], [2.252, 0.192, 7.519], [2.692, 1.472, 5.293], [4.458, 0.77, 8.728], [8.807, 7.499, 6.612], [10.143, 7.243, 7.475], [4.354, 6.725, 5.538], [1.202, 8.578, 9.472], [8.837, 3.776, 10.453], [6.975, 2.271, 9.548], [9.003, 0.622, 8.195], [7.481, 0.161, 7.766], [2.542, 7.509, 12.453], [4.35, 4.85, 23.892], [5.5, 3.099, 24.317], [8.534, 8.312, 20.183], [6.034, 3.33, 18.905], [0.69, 6.659, 19.023], [3.487, 7.22, 16.961], [10.75, 3.109, 24.321], [1.886, 10.008, 20.654], [7.191, 3.232, 20.688], [2.027, 3.234, 20.607], [3.058, 3.107, 24.268], [0.674, -0.178, 16.906], [5.821, 4.85, 22.503], [9.964, 8.253, 18.542], [9.742, 6.638, 20.516], [5.82, 8.352, 22.501], [10.747, 10.108, 24.316], [5.888, 9.995, 18.871], [8.305, 10.106, 24.267], [8.347, 8.356, 22.309], [5.821, 1.354, 22.498], [4.132, 0.677, 18.231], [3.056, 10.104, 24.264], [7.232, 8.255, 18.658], [10.134, 5.054, 18.576], [3.1, 1.359, 22.309], [6.07, 3.162, 16.873], [3.098, 8.358, 22.304], [2.405, 5.826, 18.117], [5.497, 10.103, 24.314], [5.495, 6.601, 24.316], [7.324, 4.958, 18.718], [5.927, 6.571, 18.982], [1.686, 10.109, 22.791], [3.178, 1.339, 20.13], [8.349, 4.855, 22.312], [10.746, 6.605, 24.317], [4.638, 8.272, 18.538], [8.304, 6.609, 24.267], [9.004, 6.936, 15.796], [6.939, 3.103, 22.791], [8.301, 1.4, 20.25], [1.689, 3.109, 22.793], [6.77, 1.389, 18.933], [7.221, 6.641, 20.658], [8.35, 1.358, 22.31], [4.459, 2.869, 20.116], [8.307, 3.106, 24.268], [3.273, 4.83, 20.165], [4.348, 8.352, 23.89], [9.598, 8.356, 23.895], [8.721, 4.834, 20.156], [6.935, 6.602, 22.792], [9.602, 4.855, 23.896], [3.054, 6.608, 24.26], [4.353, 1.352, 23.892], [1.926, 6.522, 20.648], [0.756, 9.951, 18.885], [6.937, 10.104, 22.791], [0.57, 8.358, 22.505], [10.026, 3.995, 12.915], [9.538, 2.897, 19.858], [9.546, 10.333, 19.877], [4.452, 10.096, 20.442], [9.602, 1.358, 23.896], [3.388, 8.378, 20.249], [0.572, 1.361, 22.505], [3.099, 4.852, 22.307], [1.684, 6.606, 22.788], [7.155, 9.987, 20.633], [2.291, 0.998, 14.506], [0.57, 4.857, 22.503], [4.755, 4.871, 18.797], [5.742, 4.981, 15.055], [3.388, 6.59, 14.988], [1.664, 1.277, 18.761], [0.499, 4.141, 15.451], [8.063, 0.254, 14.892], [7.04, 1.54, 15.953], [5.311, 6.475, 16.891], [9.512, 6.881, 12.661], [2.057, 8.347, 18.63], [3.828, 3.412, 14.447], [2.855, 0.542, 16.476], [9.555, 5.71, 14.36], [1.893, 3.252, 14.326], [6.382, 2.402, 14.296], [8.78, 1.888, 17.025], [6.791, 6.77, 13.887], [2.314, 2.53, 16.457], [4.491, 1.204, 13.364], [4.722, 0.777, 15.563], [10.695, 2.973, 17.729], [2.088, 5.055, 13.335], [3.184, 9.107, 16.22], [5.725, 2.85, 11.768], [8.834, 9.119, 16.42], [4.482, 6.644, 20.475]]}, "run_times": ["melt and quench of 2 cells with the learned potential PET-MAD, 64 runs (170 atoms): 2,102 to 7,234 s each on 4 vCPUs (AMD EPYC, Intel Xeon).", "r²SCAN relaxation, 128 runs (170 atoms): 391 to 4,549 s each on 16 vCPUs (AMD EPYC, Intel Xeon).", "HSE06 single point, 4 runs (170 atoms): 601 to 2,364 s each on 16 vCPUs (AMD EPYC, Intel Xeon)."]}